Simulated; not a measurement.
{"formula": "Y8IrZn2", "space_group": "C2/m", "property": "magnetic ordering temperature, exchange couplings and magnons", "method": {"name": "r²SCAN linear response, with a classical Monte Carlo", "program": "The DFT code and UppASD 6.0.2"}, "notes": ["The spins are turned slightly, with all the electrons free to relax, and the energy is mapped on E = −Σ J e·e over pairs of unit vectors, so a positive J favours parallel spins.", "The response is on a k-mesh of 360 points, with 122 empty bands and a smearing of 0.1 eV.", "The model leaves out anisotropy, which can hold a collinear order against a small gain.", "The Curie–Weiss temperature is much rougher than an ordering temperature, and can have the wrong sign where couplings compete.", "A coupling's neighbours are the number of such pairs that an atom of its first site has, on average.", "An element's sites are numbered as they come in the structure.", "The values leave out spin–orbit coupling."], "caution": "Some of these results are doubtful; see the notes after them.", "structure": {"cell": {"a": 17.658, "b": 5.122, "c": 6.721, "beta": 105.14}, "sites": [["Y", "4i", 0.0878, 0, 0.4337], ["Y", "4i", 0.1598, 0, 0.9681], ["Y", "4i", 0.2979, 0, 0.676], ["Y", "4i", 0.4705, 0, 0.2095], ["Ir", "2a", 0, 0, 0], ["Zn", "4i", 0.3114, 0, 0.2675]], "relaxed_in": "r²SCAN", "starting_structure": "a calculated one from the Alexandria database"}, "values": {"curie_temperature_K": null, "mean_field_temperature_K": null, "curie_weiss_temperature_K": 12, "model_keeps_the_order": false, "magnon_bandwidth_meV": null, "mean_spins_with_what_they_induce_μB": {"Y1": 0.18}, "chief_couplings": [{"pair": "Y1–Y1", "distance_Å": 3.44, "neighbours": 1, "J_meV": 2.15}, {"pair": "Y1–Y1", "distance_Å": 6.12, "neighbours": 2, "J_meV": -0.11}, {"pair": "Y1–Y1", "distance_Å": 6.17, "neighbours": 2, "J_meV": 0.13}, {"pair": "Y1–Y1", "distance_Å": 6.72, "neighbours": 2, "J_meV": 0.12}, {"pair": "Y1–Y1", "distance_Å": 7.77, "neighbours": 2, "J_meV": 0.16}, {"pair": "Y1–Y1", "distance_Å": 8.45, "neighbours": 4, "J_meV": 0.15}, {"pair": "Y1–Y1", "distance_Å": 10.3, "neighbours": 2, "J_meV": 0.14}]}, "ground_state": {"method": "r²SCAN", "program": "dft", "energy_above_hull_meV_per_atom": 49, "magnetic_order": "ferromagnetic", "kind_of_order_is_decided_in_this_method": false}, "notes_on_the_results": {"notes": ["No d or f shell in it has a moment of over 0.25 μB, so the model takes the atoms with the largest moments for its spins. Such moments needn't act as rigid spins, so its temperatures may be far off.", "In this calculation it is a metal.", "All of one atom's couplings add up to: Y1 +3.02 meV. The model fades them out between 7 and 14 Å, and each sum is of the faded ones, though the chief couplings are given whole.", "Cooled in UppASD, the model ends in another collinear order, 0.74 meV per spin below this order. That gain is 33.0% of the cooled state's energy. In that state the Y1–Y1 pairs at 6.12 Å that are parallel in this order have a mean cosine of −1.00, and the Y1–Y1 pairs at 9.19 Å that are parallel in this order have a mean cosine of −1.00.", "In a classical Monte Carlo (UppASD) the cooled state orders at 12 K, against 17 K in mean field. Since that state isn't the collinear order that was calculated, neither of its temperatures is given as a value. Couplings from small turns may not hold so far from the calculated order, so they suggest only that turning some spins would lower it. Moments this small change their size as they turn, which the model leaves out, so the temperatures may be wrong by a factor of two or more.", "The remaining notes are on the crystal's structure and ground state.", "The magnetic order is undecided, since the lowest states are too close to rank with confidence. DFT often gives a metal weak moments that the real one lacks, so this one's may not be real."]}, "run_times": {"this_property": ["r²SCAN single point (11 atoms, 64 k-points, spin-polarised, light settings): 14 s on 4 vCPUs (AMD EPYC).", "r²SCAN single point with exchange couplings (11 atoms, 360 k-points, spin-polarised): 34 min on 16 vCPUs (AMD EPYC).", "UppASD, classical Heisenberg Monte Carlo temperature scan with the model's ground state (2 spins and 72 couplings per cell, supercells of some thousands of spins): 44 s on 16 vCPUs (AMD EPYC).", "Together these used 9.2 vCPU-hours."]}}